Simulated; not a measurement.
{"formula": "ScInS3", "space_group": "Cmc2_1", "property": "point defect", "of": {"defect": "Sc on In's site"}, "method": {"name": "r²SCAN+rVV10 supercell at one k-point, searched from several starting structures in PBEsol, corrected for its size, and set against HSE06's band edges", "program": "VASP 6.6.1, with our DFT code for the band edges and the permittivity, and pydefect 0.10.1 for the correction"}, "notes": ["Charges from +2 to −2 were calculated, in a supercell of 50 atoms whose images lie 10.0 Å apart. There, at one mean-value k-point, away from Γ, VASP relaxed 18 defect structures with PBEsol, and then, with r²SCAN+rVV10, the best at each charge that the defect held. A relaxation stops, often at its first step in the second functional, once it is predicted to gain under 4 meV more in the first or 8 meV in the second, and that gain is counted. One that runs out of steps may have up to 50 meV left. The size correction (after Kumagai and Oba) uses a static permittivity of 7.9 to 15.0 by axis.", "An electron that might trap itself beside it wasn't sought. Only the nearest neighbours are listed, so longer bonds may be left out.", "The remaining notes are on the crystal's structure and ground state.", "The gap in r²SCAN+rVV10 is typically 20 to 30% too narrow, by our tests."], "caution": "Some of these results are doubtful; see the notes after them.", "values": {"stable_charges": null, "transition_levels": null, "formation_energy_with_fermi_level_at_valence_band_top_eV": null, "formation_energy_with_fermi_level_in_mid_gap_eV": null}, "structure": {"cell": {"a": 3.87, "b": 19.009, "c": 6.332}, "sites": [["Sc", "4a", 0, 0.1698, 0], ["In", "4a", 0, 0.3897, 0.0615], ["S", "4a", 0, 0.0602, 0.7466], ["S", "4a", 0, 0.2738, 0.2669], ["S", "4a", 0, 0.3924, 0.682]], "relaxed_in": "r²SCAN+rVV10", "starting_structure": "a calculated one from the Alexandria database"}, "ground_state": {"method": "r²SCAN+rVV10", "program": "our DFT code", "energy_above_hull_meV_per_atom": 52, "magnetic_order": "none"}, "notes_on_the_results": {"notes": ["The band edges are HSE06's, by our DFT code, 2.7 eV apart. Aligned by the mean electrostatic potential, HSE06's valence-band top lies 0.35 eV below r²SCAN+rVV10's, and its conduction-band bottom 0.33 eV above r²SCAN+rVV10's, whose gap is 2.00 eV with the supercell's settings. Unless it is said below, a deep level stays put while those edges move, so its depth changes by that edge's shift.", "The defect's levels aren't settled, since at a charge of −2 the whole cell rearranged. Started from the same rearrangement, the perfect supercell gains nothing that matters in PBEsol, so the rearrangement is the defect's own, and reaches too far for this cell.", "The study goes on without counting those runs of the defect, so none of the numbers below is settled. That leaves no calculated state at a charge of −2, though one there may be stable. It may lie far lower, so any formation energy below may be far too high, and any charge beyond those that were calculated is a guess. As the Fermi level rises through the gap, the defect's charge goes from 0 to −1. (0/−1) lies 2.38 eV above the valence-band top and 0.29 eV below the conduction-band bottom.", "At a charge of 0, it has 4 S at 2.45 to 2.53 Å, where In had 4 S at 2.40 to 2.56 Å, and lies 0.9 Å off the site. At a charge of −1, with one unpaired electron and 32% of the atoms' spin on one In, it has 5 S at 2.45 to 2.73 Å, where In had 4 S at 2.40 to 2.56 Å, and lies 0.9 Å off the site.", "Formation energy, not settled: 0.83 eV with the Fermi level in mid-gap (0.83 eV at the valence-band top and 0.54 eV at the conduction-band bottom), under the conditions of growth that favour the defect most, with chemical potentials, counted from the elements at 0 K, of −3.98 eV for Sc and −0.38 eV for In, in equilibrium with solid In₂S₃ from the Materials Project and solid Sc₂S₃ from the Materials Project. These energies put the crystal 52 meV per atom above its competing phases of other formulas, so it is taken as level with them, which narrows the chemical potentials' range or fixes them.", "At a charge of −1 the defect can capture a hole from the valence-band top, which frees 2.38 eV. Its luminescence isn't settled, since its levels aren't, so these numbers are only for information. The atoms then move, by 6.7 amu^½ Å in mass-weighted distance, and give 0.70 eV to phonons, so the emission peaks at 1.68 eV. Of that relaxation, 0.09 eV is the correction for the cell's size, mostly for the ions' polarisation beyond it. The motion and its forces are only those within the cell. By the forces that set off that motion, the phonons' mean energy is 26 meV, and so the Huang–Rhys factor is 27. That makes the band 0.32 eV wide at half its height in the cold, and 0.47 eV at 300 K. The two states' parabolas cross 1.0 eV up, which is the classical barrier to capture without light. Any error in HSE06's gap passes into these energies.", "At a charge of −2 at least one starting structure didn't settle, or rearranged the whole cell, and is left out. Where Sc has a partly filled d or f shell, its levels are less sure, since r²SCAN misplaces such a shell.", "These further numbers aren't settled. A state at a charge of −2 isn't counted, since the whole cell rearranged. If it is counted, then by r²SCAN+rVV10's own states, at +2, 0, −1 and −2, (0/−2) lies 0.45 eV below the conduction-band bottom."], "on_the_method": {"known_error": "This sort of defect wasn't checked systematically, but donors' levels deeper than 0.1 eV were 0.4 eV from measured ones on average, and anion vacancies' 0.6 eV; formation energies were 0.5 eV off for Schottky and Frenkel pairs, nearly all in halides, and a like calculation of neutral oxygen vacancies was 0.8 eV off."}}, "run_times": {"this_property": ["Our DFT code, r²SCAN single point, 2 runs (10 atoms): 6 s (36 k-points) and 12 s (200 k-points) on 4 vCPUs (AMD EPYC).", "Our DFT code, r²SCAN single point with band energies, 2 runs (10 atoms, 36 k-points): 6 s (bands at 14 k-points) and 23 s (bands at 62 k-points) on 4 vCPUs (AMD EPYC).", "Our DFT code, HSE06 single point with band energies (10 atoms, 36 k-points, bands at 1 k-point): 43 s on 16 vCPUs (AMD EPYC).", "Our DFT code, r²SCAN single point with band energies (10 atoms, 135 k-points, bands at 4 k-points): 14 s on 4 vCPUs (AMD EPYC).", "Our DFT code, r²SCAN DFPT Γ-point phonons, permittivity and Born charges with their ground state (10 atoms, 60 k-points, further k-points of its own for the field's response): 54 s on 16 vCPUs (AMD EPYC).", "pydefect, finite-size charge corrections, 26 runs: 2 to 7 s each on 4 vCPUs, summing to 77 s.", "Its runs, timed or not, include those on the perfect crystal, and any on an element, but not those behind its hull of competing phases."]}}